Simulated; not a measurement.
{"formula": "SrHI3O9", "space_group": "P2_1/c", "property": "the gap and the moments in HISS, a hybrid with two range separations", "method": {"name": "a middle-range hybrid, starting from the crystal as relaxed in r²SCAN", "program": "dft", "run_in": "HISS", "in_general": "HISS has exact exchange only at middle range (Lucero et al., 2012). Spin–orbit coupling and zero-point motion are left out. Allowing for those, in our tests it usually beat HSE06 in main-group semiconductors above 1.5 eV (tetrahedral ones mostly within 0.3), copper and silver halides, and wide-gap ionic crystals, though there it stays too narrow. Narrower gaps were too wide, and transition-metal oxides' by up to 3 eV. The DFT code gives the levels and the moments, and our own scripts find the band edges among them.", "caveats": ["The authors of HISS fitted its three parameters partly to the band gaps of a small set of solids, and this crystal may have been among them."]}, "notes": ["The DFT code calculated the crystal as relaxed in r²SCAN, with no atom moved, in HISS, which has exact exchange only at middle range, on PBE: at most 36%, where two electrons are 0.8 Å apart, and none where they meet or are far apart."], "structure": {"cell": {"a": 7.085, "b": 16.1, "c": 7.385, "beta": 93.13}, "sites": [["Sr", "4e", 0.2401, 0.0437, 0.376], ["H", "4e", 0.0545, 0.63, 0.8138], ["I", "4e", 0.1515, 0.2307, 0.0324], ["I", "4e", 0.2667, 0.5256, 0.3772], ["I", "4e", 0.3814, 0.6859, 0.8641], ["O", "4e", 0.1147, 0.5144, 0.1736], ["O", "4e", 0.1401, 0.1849, 0.259], ["O", "4e", 0.1528, 0.1628, 0.6152], ["O", "4e", 0.1764, 0.0547, 0.0191], ["O", "4e", 0.1785, 0.6114, 0.769], ["O", "4e", 0.2198, 0.7455, 0.4695], ["O", "4e", 0.4094, 0.2213, 0.0129], ["O", "4e", 0.4459, 0.615, 0.0454], ["O", "4e", 0.478, 0.0245, 0.8011]], "relaxed_in": "r²SCAN", "starting_structure": "a calculated one from the Open Quantum Materials Database"}, "values": {"band_gap_by_HISS_in_eV": 5.23, "excess_of_the_least_direct_gap_over_the_band_gap_by_HISS_in_eV": 0.03}, "notes_on_the_results": {"notes": ["Band gap (HISS): 5.23 eV, indirect, from Γ to the zone-boundary point k = (0.5, 0, 0). The least direct gap is 5.26 eV, at the zone-boundary point k = (0.5, 0, 0). r²SCAN's own gap is 3.70 eV, and direct. Here k is in the reciprocal axes of the conventional cell."]}, "run_times": {"this_calculation": ["HISS single point with band energies (56 atoms, 8 k-points, bands at 4 k-points): 6.3 min on 32 vCPUs (AMD EPYC)."]}}